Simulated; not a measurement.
{"formula": "K2AgPbCl5", "space_group": "Cmc2_1", "property": "orbital make-up of the electronic states", "method": {"name": "r²SCAN+rVV10, with Löwdin's projections of the states", "program": "our DFT code", "known_error": "In our tests on 61 crystals, our DFT code and VASP agreed within 0.05 eV on a centre and 1 point on a share nine times in ten, but another choice of orbitals often changes a share by 10 to 60% of itself, and typically moves a centre by 0.1 eV, or by 0.3 for an early metal's d and 0.7 for a metal's p."}, "notes": ["Our DFT code projects the states on free atoms' orbitals, made orthogonal by Löwdin's method, and our own script averages over energy, so counts and shares are approximate.", "A shell's centre is the mean energy of the middle 80% of its filled states, over all its element's atoms, and its marks are the means around their 10% and 90% points. Its count includes its share of the bonds, so a formally empty shell has one too.", "Energies are from the valence-band top, and states are counted down to −12 eV, or −17 for K 3p, Pb 6s, Pb 6p and Cl 3p. A shell may have gaps between its marks, so its centre is a mean and needn't be a level. Weight in a distant band can pull a mark far out, and the centre too.", "The shares of the highest filled and the lowest empty state are means over any states that are degenerate with them. Those within 0.3 eV can differ, since a flatter band nearby can outweigh that state.", "The rest of the states lies in shells that aren't named, such as most elements' outer s, or in no orbital, as between the atoms. Most metals' empty p shells aren't projected on, so their neighbours' counts and shares take in part of that weight.", "These states are calculated without spin–orbit coupling, which would split Pb 6p.", "The remaining notes are on the crystal's structure and ground state.", "r²SCAN+rVV10 puts Cu's and Ag's filled d levels too high, so such a compound's gap is typically 1 to 2 eV too narrow, and can close.", "With spin–orbit coupling a gap in r²SCAN+rVV10 is usually too narrow, so it needn't be nearer the real one than the gap without."], "structure": {"cell": {"a": 4.261, "b": 17.972, "c": 12.891}, "sites": [["K", "4a", 0, 0.1097, 0], ["K", "4a", 0, 0.1237, 0.3829], ["Ag", "4a", 0, 0.4812, 0.2233], ["Pb", "4a", 0, 0.2062, 0.6819], ["Cl", "4a", 0, 0.0499, 0.6257], ["Cl", "4a", 0, 0.287, 0.0297], ["Cl", "4a", 0, 0.3027, 0.3352], ["Cl", "4a", 0, 0.3637, 0.6871], ["Cl", "4a", 0, 0.4998, 0.914]], "relaxed_in": "r²SCAN+rVV10", "starting_structure": "a calculated one from the Alexandria database"}, "values": {"filled_shells": {"K 3p": {"electrons_per_atom": 6.0, "centre_eV": -12.37, "lower_mark_eV": -12.4, "upper_mark_eV": -12.3}, "Ag 4d": {"electrons_per_atom": 9.9, "centre_eV": -1.83, "lower_mark_eV": -3.5, "upper_mark_eV": -0.5}, "Pb 6s": {"electrons_per_atom": 2.0, "centre_eV": -6.54, "lower_mark_eV": -8.1, "upper_mark_eV": -1.0}, "Pb 6p": {"electrons_per_atom": 1.3, "centre_eV": null, "lower_mark_eV": null, "upper_mark_eV": -2.4}, "Cl 3p": {"electrons_per_atom": 5.6, "centre_eV": -2.39, "lower_mark_eV": -3.7, "upper_mark_eV": -0.9}}, "shares_within_0.3_eV_of_the_valence_band_top_percent": {"Cl 3p": 50, "Ag 4d": 48, "the rest": 2}, "shares_within_0.3_eV_of_the_conduction_band_bottom_percent": {"Pb 6p": 71, "Cl 3p": 10, "the rest": 19}, "shares_of_the_highest_filled_state_percent": {"Cl 3p": 51, "Ag 4d": 48, "the rest": 1}, "shares_of_the_lowest_empty_state_percent": {"Pb 6p": 77, "Cl 3p": 6, "the rest": 17}}, "ground_state": {"method": "r²SCAN+rVV10", "program": "our DFT code", "energy_above_hull_meV_per_atom": 20, "magnetic_order": "none"}, "notes_on_the_results": {"notes": ["Part of Pb 6p lies far down, among the s bands, which pull its lower mark down to −14.7 eV, and can pull its centre too, which comes out at −4.96 eV, so neither is given as a value.", "The highest energy at which K 3p holds most of the states is −12.18 eV, and the next band begins 4.55 eV above that."]}, "run_times": {"this_property": ["Our DFT code, r²SCAN+rVV10 single point with density of states (18 atoms, 108 k-points, 980-point k-mesh for the density of states): 89 s on 16 vCPUs (AMD EPYC)."]}}